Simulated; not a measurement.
{"formula": "C22H10N8PtS8", "space_group": "P-1", "property": "orbital make-up of the electronic states", "method": {"name": "r²SCAN+rVV10, with Löwdin's projections of the states", "program": "our DFT code", "known_error": "In our tests on 61 crystals, our DFT code and VASP agreed within 0.05 eV on a centre and 1 point on a share nine times in ten, but another choice of orbitals often changes a share by 10 to 60% of itself, and typically moves a centre by 0.1 eV, or by 0.3 for an early metal's d and 0.7 for a metal's p."}, "notes": ["Our DFT code projects the states on free atoms' orbitals, made orthogonal by Löwdin's method, and our own script averages over energy, so counts and shares are approximate.", "A shell's centre is the mean energy of the middle 80% of its filled states, over all its element's atoms, and its marks are the means around their 10% and 90% points. Its count includes its share of the bonds, so a formally empty shell has one too.", "Energies are from the valence-band top, and states are counted down to −12 eV. A shell may have gaps between its marks, so its centre is a mean and needn't be a level. Weight in a distant band can pull a mark far out, and the centre too.", "The shares of the highest filled and the lowest empty state are means over any states that are degenerate with them. Those within 0.3 eV can differ, since a flatter band nearby can outweigh that state.", "The rest of the states lies in shells that aren't named, such as most elements' outer s, or in no orbital, as between the atoms. Most metals' empty p shells aren't projected on, so their neighbours' counts and shares take in part of that weight.", "These states are calculated without spin–orbit coupling, which would split Pt 5d."], "caution": "Some of these results are doubtful; see the notes after them.", "values": {"filled_shells": {"Pt 5d": {"electrons_per_atom": 8.7, "centre_eV": -3.29, "lower_mark_eV": -6.3, "upper_mark_eV": -1.5}, "C 2p": {"electrons_per_atom": 2.6, "centre_eV": -5.7, "lower_mark_eV": -10.4, "upper_mark_eV": -2.1}, "N 2p": {"electrons_per_atom": 3.4, "centre_eV": -4.59, "lower_mark_eV": -7.7, "upper_mark_eV": -2.7}, "H 1s": {"electrons_per_atom": 0.7, "centre_eV": -6.5, "lower_mark_eV": -10.5, "upper_mark_eV": -3.9}, "S 3p": {"electrons_per_atom": 3.7, "centre_eV": -4.46, "lower_mark_eV": -8.4, "upper_mark_eV": -1.5}}, "shares_within_0.3_eV_of_the_valence_band_top_percent": {"S 3p": 59, "N 2p": 16, "Pt 5d": 13, "C 2p": 10, "the rest": 2}, "shares_within_0.3_eV_of_the_conduction_band_bottom_percent": {"S 3p": 58, "N 2p": 31, "C 2p": 6, "Pt 5d": 2, "the rest": 3}, "shares_of_the_highest_filled_state_percent": {"S 3p": 58, "N 2p": 17, "Pt 5d": 12, "C 2p": 11, "the rest": 2}, "shares_of_the_lowest_empty_state_percent": {"S 3p": 54, "N 2p": 36, "C 2p": 7, "the rest": 3}}, "structure": {"cell": {"a": 6.576, "b": 9.976, "c": 10.236, "alpha": 87.26, "beta": 78.2, "gamma": 79.47}, "sites": [["Pt", "1a", 0, 0, 0], ["C", "2i", 0.0422, 0.703, 0.1196], ["C", "2i", 0.1079, 0.5848, 0.192], ["C", "2i", 0.147, 0.2789, 0.9236], ["C", "2i", 0.1594, 0.136, 0.5669], ["C", "2i", 0.16, 0.2669, 0.5149], ["C", "2i", 0.2621, 0.3871, 0.9072], ["C", "2i", 0.3234, 0.9367, 0.689], ["C", "2i", 0.3189, 0.3374, 0.5282], ["C", "2i", 0.3209, 0.074, 0.6315], ["C", "2i", 0.4812, 0.1444, 0.6438], ["C", "2i", 0.4791, 0.276, 0.5931], ["N", "2i", 0.1548, 0.4905, 0.2573], ["N", "2i", 0.1812, 0.8618, 0.6748], ["N", "2i", 0.3508, 0.4785, 0.8946], ["N", "2i", 0.4735, 0.8855, 0.7595], ["H", "2i", 0.0342, 0.082, 0.5583], ["H", "2i", 0.0368, 0.3155, 0.4637], ["H", "2i", 0.3164, 0.4396, 0.487], ["H", "2i", 0.3973, 0.6696, 0.3951], ["H", "2i", 0.3946, 0.9044, 0.3059], ["S", "2i", 0.1979, 0.8273, 0.0966], ["S", "2i", 0.2054, 0.7143, 0.7454], ["S", "2i", 0.2559, 0.1286, 0.9913], ["S", "2i", 0.4594, 0.741, 0.8265]], "relaxed_in": "r²SCAN+rVV10", "starting_structure": "a measured one from the Crystallography Open Database"}, "ground_state": {"method": "r²SCAN+rVV10", "program": "our DFT code", "energy_above_hull_meV_per_atom": 327, "magnetic_order": "none"}, "notes_on_the_results": {"notes": ["What a shell has below the lowest energy that is counted, as in the 2s bands of N, O and F, is left out, so its count can be short. That limit may run through a band here, so the marks and centres of C 2p and H 1s may depend on it.", "The remaining notes are on the crystal's structure and ground state.", "In our tests on crystals of molecules, so narrow a gap in r²SCAN+rVV10 was typically 25 to 40% narrower than HSE06's."]}, "run_times": {"this_property": ["Our DFT code, r²SCAN+rVV10 single point with density of states (49 atoms, 45 k-points, 324-point k-mesh for the density of states): 2.3 min on 16 vCPUs (AMD EPYC)."]}}